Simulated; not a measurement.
{"formula": "Mg2GeO4", "space_group": "Pnma", "property": "point defect", "of": {"defect": "Ge on Mg's site", "site": ["Mg", "4c", 0.2243, 0.25, 0.4928]}, "method": {"name": "HSE06 supercell at one k-point, with the atoms held where r²SCAN left them after a search in PBEsol, and corrected for its size", "program": "VASP 6.6.1, with our DFT code for the band gap and the permittivities, and pydefect 0.10.1 for the correction", "known_error": "This sort of defect wasn't checked systematically, but donors' levels deeper than 0.1 eV were 0.3 eV from measured ones on average, and anion vacancies' 0.5 eV."}, "notes": ["Only the nearest neighbours are listed, so longer bonds may be left out.", "The remaining notes are on the crystal's structure and ground state.", "A real form can lie above another if it is made at high pressure or temperature. DFT can also misrank two forms, as r²SCAN puts rutile above anatase, and hcp Co above bcc.", "The gap in r²SCAN is typically 20 to 30% too narrow, by our tests."], "caution": "Some of these results are doubtful; see the notes after them.", "values": {"host_band_gap_eV": 5.47, "stable_charges": [2, 0], "further_charges_may_be_stable": true, "transition_levels": [{"charges": "+2/0", "above_valence_band_eV": 3.65, "below_conduction_band_eV": 1.83}]}, "structure": {"cell": {"a": 10.292, "b": 6.023, "c": 4.913}, "sites": [["Mg", "4a", 0, 0, 0], ["Mg", "4c", 0.2243, 0.25, 0.4928], ["Ge", "4c", 0.4053, 0.25, 0.9356], ["O", "4c", 0.06, 0.25, 0.7292], ["O", "4c", 0.4082, 0.25, 0.2883], ["O", "8d", 0.1647, 0.521, 0.2661]], "relaxed_in": "r²SCAN", "starting_structure": "a calculated one from the Materials Project"}, "ground_state": {"method": "r²SCAN", "program": "our DFT code", "energy_above_hull_meV_per_atom": 18, "magnetic_order": "none"}, "notes_on_the_results": {"notes": ["Charges from +2 to 0 were calculated, in a supercell of 112 atoms whose images lie 11.5 Å apart. There, at one mean-value k-point, away from Γ, VASP relaxed ten defect structures with PBEsol, and then, with r²SCAN, the best at each charge that the defect held. A relaxation stops, often at its first step in the second functional, once it is predicted to gain under 4 meV more in the first or 8 meV in the second, and that gain is counted. One that runs out of steps may have up to 50 meV left. The size correction (after Kumagai and Oba) uses a static permittivity of 7.4 to 7.7 by axis. Of two sites it is on the one that is lowest at a charge of +2, by 0.28 eV in PBEsol. Its other charges were started only there, and on another site its levels may differ.", "VASP then ran HSE06 on three of the defect's structures and on the perfect cell, with the atoms held. Those are the states that were stable in r²SCAN or might become so, and the hybrid hasn't tested any other charge. The valence-band top is the perfect cell's highest level, moved by r²SCAN's step from its k-point to the true top, and the gap of 5.5 eV is HSE06's by our DFT code.", "As the Fermi level rises through the gap, the defect's charge goes from +2 to 0. (+2/0) lies 3.65 eV above the valence-band top and 1.83 eV below the conduction-band bottom. It takes more than one electron at once (negative U), and there the charge +1 lies 0.31 eV higher. No negative state was found to be stable in the gap.", "Counting from the valence-band top, the study from r²SCAN's energies, in the same gap, has (+2/0) at 3.70 eV.", "At a charge of +2, it has 6 O at 1.89 to 2.01 Å, where Mg had 6 O at 2.05 to 2.24 Å. At a charge of 0, it has 6 O at 2.10 to 2.49 Å, where Mg had 6 O at 2.05 to 2.24 Å.", "No run was made at a negative charge, since the search stops where PBEsol shows no level of the defect's own for more electrons, so such a state isn't ruled out.", "HSE06 often makes so wide a gap too narrow, by a few tenths of an eV or, in the widest, by over 2 eV, so levels may lie further from one edge or both than is given, and one just inside the true gap may be missed.", "The remaining notes are on the crystal's structure and ground state.", "The crystal lies 18 meV per atom above another structure of this formula, a measured one (COD 9010486) in space group Fd-3m."]}, "run_times": {"this_property": ["Our DFT code, r²SCAN single point (28 atoms, 36 k-points): 12 s on 4 vCPUs (AMD EPYC).", "Our DFT code, HSE06 single point (28 atoms, 16 k-points): 42 s on 16 vCPUs (AMD EPYC).", "Our DFT code, r²SCAN single point with band energies (28 atoms, 64 k-points, bands at 4 k-points): 22 s on 4 vCPUs (AMD EPYC).", "Our DFT code, r²SCAN DFPT Γ-point phonons, permittivity and Born charges with their ground state (28 atoms, 36 k-points, further k-points of its own for the field's response): 74 s on 16 vCPUs (AMD EPYC).", "pydefect, finite-size charge corrections, 9 runs: 2 to 3 s each on 4 vCPUs (AMD EPYC), summing to 20 s.", "Its runs, timed or not, include those on the perfect crystal, and the semilocal search for the defect's structures."]}}